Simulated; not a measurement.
{"formula": "K2PtF6", "space_group": "P-3m1", "property": "lattice thermal conductivity", "of": {"temperature_K": 300}, "method": {"name": "the phonons' Boltzmann equation with three-phonon, four-phonon and isotope scattering, and wave-like tunnelling between branches, on forces from r²SCAN", "program": "The DFT code, phono3py 4.13 and FourPhonon 1.3, with our own scripts for the force constants", "known_error": "In our test of r²SCAN near 300 K on 7 crystals with such strongly damped phonons, it was typically a factor of 1.4 from the measured value, and mostly too low."}, "notes": ["The conductivity is a mean over directions, for the perfect lattice as it is at 0 K, whether or not that survives to this temperature.", "The force constants were fitted to the forces in 100 randomly displaced supercells, with Born charges found by perturbation theory with r²SCAN.", "The strongest bonds set the cubic forces' share, which says little of a loosely held atom.", "The carriers' medians are weighted by the heat that each mode carries, and that of the free path needn't be the product of the other two. These medians follow whichever modes still carry the heat, so more scattering can raise them.", "Branches are counted from the lowest at each wavevector.", "The phonons' mesh has 1,053 wavevectors, and a listed mode's share of the heat is that of all its equivalent wavevectors together. The modes nearest Γ also stand for the longer waves that the mesh misses, so their shares, and those of the lowest frequencies, depend on the mesh. The four-phonon rates are sampled at random, so the lifetime and share of a mode that is scattered mostly that way can be far off.", "Tunnelling between branches is in the conductivity, and is left out of the shares of the heat and of the medians.", "The grains' walls are taken to scatter every phonon.", "Wavevectors q are in the reciprocal axes of the conventional cell.", "The values leave out spin–orbit coupling.", "The remaining notes are on the crystal's structure and ground state.", "In our tests on compounds of Rh, Ir, Pd, Pt or Au with oxygen or a halogen, the gap in r²SCAN was typically 30 to 50% narrower than HSE06's, which may itself be too wide.", "With spin–orbit coupling a gap in r²SCAN is usually too narrow, so it needn't be nearer the real one than the gap without."], "caution": "Some of these results are doubtful; see the notes after them.", "structure": {"cell": {"a": 5.771, "c": 4.57}, "sites": [["K", "2d", "1/3", "2/3", 0.284], ["Pt", "1a", 0, 0, 0], ["F", "6i", 0.1646, 0.8354, 0.7724]], "relaxed_in": "r²SCAN", "starting_structure": "a measured one from the Crystallography Open Database"}, "values": {"conductivity_W_per_m_K": 0.94, "conductivity_by_axis_W_per_m_K": {"a": 0.94, "b": 0.94, "c": 0.92}, "isotopically_pure_conductivity_W_per_m_K": 0.94, "conductivity_in_100_nm_grains_W_per_m_K": 0.86, "frequency_below_which_heat_is_carried_in_100_nm_grains_cm-1": {"50%": 48, "90%": 223}, "percent_of_heat_by_the_lowest_three_branches_in_100_nm_grains": 80, "lattice_thermal_diffusivity_mm2_per_s": 0.39, "isochoric_heat_capacity_MJ_per_m3_K": 2.42, "heat_carriers": {"median_free_path_nm": 5.9, "median_speed_km_per_s": 1.7, "median_lifetime_ps": 3.3, "percent_of_heat_capacity_that_carries_half_the_heat": 1.5}, "frequency_below_which_heat_is_carried_cm-1": {"50%": 46, "90%": 216}, "percent_of_heat_by_frequency_cm-1": {"0 to 50": 56, "50 to 100": 28, "100 to 150": 3, "150 to 200": 2, "200 to 250": 5, "250 to 300": 3, "over 300": 4}, "percent_of_heat_by_branch": {"1": 18, "2": 31, "3": 32, "4": 1, "5": 0, "6": 1, "7 to 27": 16}, "modes_that_carry_the_most_heat": [{"branch": 3, "at": "q = (1/9, 0, 0)", "equivalent_wavevectors": 6, "frequency_cm-1": 27, "speed_km_per_s": 3.5, "lifetime_ps": 10, "percent_of_heat": 5.9}, {"branch": 2, "at": "q = (1/9, 0, 0)", "equivalent_wavevectors": 6, "frequency_cm-1": 15, "speed_km_per_s": 2.0, "lifetime_ps": 16, "percent_of_heat": 3.1}, {"branch": 3, "at": "q = (0, 1/9, 1/13)", "equivalent_wavevectors": 6, "frequency_cm-1": 32, "speed_km_per_s": 3.3, "lifetime_ps": 6.1, "percent_of_heat": 2.6}, {"branch": 3, "at": "q = (1/9, 1/9, 1/13)", "equivalent_wavevectors": 12, "frequency_cm-1": 46, "speed_km_per_s": 3.0, "lifetime_ps": 4.5, "percent_of_heat": 2.4}, {"branch": 3, "at": "q = (0, 0, 1/13)", "equivalent_wavevectors": 2, "frequency_cm-1": 17, "speed_km_per_s": 3.0, "lifetime_ps": 20, "percent_of_heat": 2.2}, {"branch": 3, "at": "q = (1/9, 1/9, 0)", "equivalent_wavevectors": 6, "frequency_cm-1": 45, "speed_km_per_s": 3.1, "lifetime_ps": 6.4, "percent_of_heat": 2.1}, {"branch": 3, "at": "q = (1/9, 0, 1/13)", "equivalent_wavevectors": 6, "frequency_cm-1": 29, "speed_km_per_s": 3.1, "lifetime_ps": 5.6, "percent_of_heat": 2.1}, {"branch": 3, "at": "q = (2/9, 0, 0)", "equivalent_wavevectors": 6, "frequency_cm-1": 51, "speed_km_per_s": 3.1, "lifetime_ps": 4.9, "percent_of_heat": 1.4}], "heat_capacity_weighted_anharmonic_linewidth_percent_of_frequency": 7.9, "that_linewidth_without_four_phonon_scattering_percent": 4.1, "cubic_forces_at_classical_thermal_displacements_percent_of_harmonic": 18, "four_phonon_percent_of_heat_carrying_phonons_scattering": 23, "tunnelling_percent_of_conductivity": 21}, "ground_state": {"method": "r²SCAN", "program": "dft", "energy_above_hull_meV_per_atom": 0, "magnetic_order": "none"}, "notes_on_the_results": {"notes": ["The conductivity would be 65% higher without four-phonon scattering, and unchanged in the relaxation-time approximation. The rise without four-phonon scattering is more than those collisions' share suggests, partly since it rests on modes with little other scattering, which are sampled coarsely.", "Our own correction for the longest sound waves, which phono3py's mesh samples poorly, gives 8% of the conductivity.", "Tunnelling isn't calculated again for the mean values without four-phonon scattering, with one isotope of each element and in grains, but is held at 0.19 W/(m K).", "By the fitted force constants, the lowest optical mode at Γ is 55 cm⁻¹, moving the atoms mostly perpendicular to c, with 100% of its kinetic energy on F; and the lowest mode of the waves that double the cell, at M, is 39 cm⁻¹, moving the atoms mostly along c, with 63% of its kinetic energy on Pt and 34% on F. Under 40 cm⁻¹ the fit can be off by tens of cm⁻¹, and can hide a weak instability.", "At 300 K its phonons are strongly damped. Heat then also shifts their frequencies, which is left out, and can change the value by a third or more.", "A separate calculation of its harmonic spectrum, by frozen waves, found no imaginary mode at its own wavevectors.", "The remaining notes are on the crystal's structure and ground state.", "Only estimates put some other structures of this formula higher, so one may still be lower. They rest partly on a stored DFT result in the DFT code's r²SCAN+rVV10, shifted by a fit to the scale of the DFT code's r²SCAN, and partly on a structure that a learned potential relaxed, and DFT didn't."]}, "run_times": {"this_property": ["Drawing of randomly displaced supercells: 1 s on 4 vCPUs (AMD EPYC).", "r²SCAN single point, 86 runs: from 10 s (27 atoms, 9 k-points) to 31 s (45 atoms, 9 k-points) on 4 vCPUs (AMD EPYC), summing to 28 min.", "r²SCAN single point, 18 runs (45 atoms, 12 k-points): 10 to 16 s each on 16 vCPUs, summing to 3.7 min.", "r²SCAN DFPT permittivity and Born charges with their ground state (9 atoms, 80 k-points, further k-points of its own for the field's response): 18 s on 4 vCPUs (AMD EPYC).", "phono3py and FourPhonon, phonon Boltzmann transport with three-phonon scattering and randomly sampled four-phonon processes, after a fit of force constants to given forces (9 atoms, 1,053 three-phonon q-points): 4.9 min on 16 vCPUs (Intel Xeon).", "Together these used 4.2 vCPU-hours."]}}